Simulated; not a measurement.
{"formula": "Be2C", "space_group": "Fm-3m", "property": "band gap under pressure", "method": {"name": "r²SCAN, from cells of slightly less and more volume with the shape and atoms relaxed, at 0 K", "program": "dft", "known_error": "In our tests of r²SCAN on nine mostly stiff crystals without moments, the gap's dE/d ln V was on average 1.0 eV from the measured one and its dE/dP 7 meV per GPa, though a soft crystal's error per GPa can be many times that."}, "notes": ["The remaining notes are on the crystal's structure and ground state.", "The gap in r²SCAN is typically 20 to 30% too narrow, by our tests."], "caution": "Some of these results are doubtful; see the notes after them.", "values": {"gap_slope_with_pressure_meV_per_GPa": 2.5, "gap_slope_with_log_volume_eV": -0.53, "least_direct_gap_slope_with_log_volume_eV": -2.07, "hydrostatic_bulk_modulus_GPa": 207}, "structure": {"cell": {"a": 4.321}, "sites": [["Be", "8c", 0.25, 0.25, 0.25], ["C", "4a", 0, 0, 0]], "relaxed_in": "r²SCAN", "starting_structure": "a measured one from the Crystallography Open Database"}, "ground_state": {"method": "r²SCAN", "program": "dft", "energy_above_hull_meV_per_atom": 0, "band_gap_eV": 1.53, "magnetic_order": "none"}, "notes_on_the_results": {"notes": ["With 2% less and more volume (steps of 0.02 in ln V), and the shape and atoms relaxed, the pressure changes by +4.28 and −4.00 GPa, which is a bulk modulus of 207 GPa.", "The r²SCAN gap changes by +10 meV when squeezed and by −11 meV when stretched, so dE/d ln V is −0.53 eV and dE/dP is 2.5 meV per GPa.", "The least direct gap changes by +41 meV when squeezed and by −41 meV when stretched, so its dE/d ln V is −2.07 eV and its dE/dP is 10.0 meV per GPa.", "A slope of under 1 eV in the volume is within the method's error, so even its sign is unsure."]}, "run_times": {"this_property": ["r²SCAN relaxation in a fixed cell, 3 runs (3 atoms, 12×12×12 k-mesh, 1 step): 5 s each on 4 vCPUs (AMD EPYC), summing to 15 s.", "r²SCAN single point with band energies, 3 runs (3 atoms, 432 k-points, bands at 51 k-points): 4 to 6 s each on 4 vCPUs (AMD EPYC), summing to 16 s.", "Together these used 2.1 vCPU-minutes."]}}